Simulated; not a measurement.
{"material": "monolayer phosphorene on Ti₃C₂Cl₂", "family": "contacts to monolayer semiconductors", "design": {"channel": "phosphorene", "contact": "Ti3C2Cl2", "face": null}, "system": "monolayer phosphorene on Ti₃C₂Cl₂", "channel": "phosphorene", "contact": "Ti₃C₂Cl₂", "contact_structure": "chlorine-ended MXene", "contact_face": "(0001)", "method": "One unstrained sheet on a slab of the contact, relaxed in r²SCAN+rVV10 by our DFT code, with 0.1 eV of Gaussian smearing, from a structure that the learned potential PET-MAD had chosen and relaxed. The free sheet's HSE06 band edges, with spin–orbit shifts from r²SCAN in VASP, are placed by the electrostatic potential at the sheet's innermost atoms. The values are the cells' weighted mean.", "check_against_measurements": {"summary": "Against published spectra of 18 monolayers on clean conductors (such as those of Bruix et al.), hole barriers were 0.20 eV off (root mean square, and 0.64 at worst), and the change from one channel to another 0.13 eV off, while three monolayer transistors' electron barriers (Xing et al. and Liu et al.) were 0.16 to 0.63 eV under the calculated ones. The change from one contact to another is much less sure: in those spectra it was 0.23 eV off, no better than predicting no change (0.20), and in devices, mostly of thicker flakes that were calculated as one sheet, it was 0.34 eV off against 0.42, a gain that rests on one laboratory's series, with only 5 of 14 large calculated changes measured at half their size or more. One more measured contact gave no result, as its relaxation didn't settle. A later comparison, with one spectrum each of MoSSe, WSSe, PtTe₂, phosphorene, arsenene and PbI₂ (such as that of Sakano et al.), was worse: their hole barriers were 0.38 eV off (0.73 for phosphorene), and a change of channel 0.41 eV, against 0.73 for predicting none. Beyond those, only the dichalcogenides of Mo and W, PtSe₂, InSe and GaSe were compared. The other properties, the metallic compounds and most of the other contacts weren't.", "properties": {"electron barrier": {"bar": "missed, with an error of 0.23 eV in a change of contact in spectra, against 0.20 for predicting no change, though it met the bar in devices and, over all the spectra, for a change of channel", "least_change_taken_as_resolved": "0.45 eV"}, "hole barrier": {"bar": "missed, with an error of 0.23 eV in a change of contact in spectra, against 0.20 for predicting no change, though it met the bar in devices and, over all the spectra, for a change of channel", "least_change_taken_as_resolved": "0.45 eV"}}, "failed": {"a barrier's change between two contacts, against spectra": "an error in a change of 0.23 eV, against a bar of 0.40 and 0.20 for predicting no change, though it beat that against devices"}}, "limits": "This is an ideal, clean and static contact to an undoped sheet, unlike a metal that is evaporated straight onto one. The free sheet's edges are moved rigidly, which leaves out the contact's screening of the gap and the mixing of their states. Barriers read from transistors can be far lower. Only pure Fe, Co and Ni have spin, and no charge density wave is looked for, though a contact's free top layer can relax into one. The sheet can shift one thin slab's work function by up to about 0.3 eV.", "definitions": "The electron barrier is the sheet's conduction edge less the Fermi level, and the hole barrier the Fermi level less its valence edge. The spacing is between the two facing planes of atoms. The work of separation parts the two without letting either relax.", "free_sheet": {"structure": "black phosphorus", "lattice_A": [3.287, 4.587], "ionisation_energy_eV": 5.432, "electron_affinity_eV": 3.915}, "values": {"electron_barrier_eV": 0.703, "hole_barrier_eV": 0.814, "work_function_of_slab_underside_eV": 4.533, "vacuum_level_change_on_adding_sheet_eV": 0.097, "rigid_work_of_separation_J_per_m2": 0.281, "spacing_between_outer_planes_A": 3.385}, "cells": [{"contact_thickness": "1 layer", "contact_strains": [0.0289, 0.0082], "area_A2": 90.45, "weight": 0.233, "values": {"electron_barrier_eV": 0.805, "hole_barrier_eV": 0.712, "work_function_of_slab_underside_eV": 4.655, "vacuum_level_change_on_adding_sheet_eV": 0.077, "rigid_work_of_separation_J_per_m2": 0.26, "spacing_between_outer_planes_A": 3.444}, "largest_force_eV_per_A": 0.003, "structure_from_learned_potential": {"cell_A": [[3.287, 4.587, 0.0], [-13.147, 9.173, 0.0], [0.0, 0.0, 27.521]], "symbols": ["P", "P", "P", "P", "P", "P", "P", "P", "P", "P", "P", "P", "P", "P", "P", "P", "P", "P", "P", "P", "P", "P", "P", "P", "Cl", "Cl", "Cl", "Cl", "Cl", "Cl", "Cl", "Cl", "Cl", "Cl", "Ti", "Ti", "Ti", "Ti", "Ti", "Ti", "Ti", "Ti", "Ti", "Ti", "C", "C", "C", "C", "C", "C", "C", "C", "C", "C", "Ti", "Ti", "Ti", "Ti", "Ti", "Ti", "Ti", "Ti", "Ti", "Ti", "C", "C", "C", "C", "C", "C", "C", "C", "C", "C", "Ti", "Ti", "Ti", "Ti", "Ti", "Ti", "Ti", "Ti", "Ti", "Ti", "Cl", "Cl", "Cl", "Cl", "Cl", "Cl", "Cl", "Cl", "Cl", "Cl"], "positions_A": [[-17.461, 19.058, 20.506], [-15.819, 20.519, 20.498], [-15.826, 21.356, 18.424], [-17.461, 22.83, 18.446], [-14.171, 14.473, 20.502], [-12.53, 15.936, 20.497], [-12.53, 16.771, 18.42], [-14.176, 18.231, 18.42], [-14.176, 19.059, 20.498], [-12.53, 20.517, 20.498], [-12.531, 21.342, 18.421], [-14.172, 22.807, 18.43], [-10.891, 14.471, 20.508], [-9.243, 15.926, 20.517], [-9.242, 16.752, 18.443], [-10.879, 18.226, 18.426], [-7.601, 9.894, 20.521], [-5.954, 11.35, 20.496], [-5.951, 12.183, 18.418], [-7.602, 13.641, 18.418], [-7.598, 14.468, 20.498], [-5.961, 15.936, 20.493], [-5.959, 16.764, 18.414], [-7.607, 18.226, 18.431], [0.325, 3.204, 14.931], [0.004, -0.006, 14.938], [-2.305, 5.037, 14.941], [-2.631, 1.819, 14.939], [-4.926, 6.87, 14.941], [-5.26, 3.661, 14.934], [-7.561, 8.701, 14.931], [-7.892, 5.499, 14.939], [-10.19, 10.54, 14.942], [-10.522, 7.325, 14.938], [2.194, 3.056, 13.252], [-11.282, 9.021, 13.253], [-0.438, 4.893, 13.251], [-0.768, 1.68, 13.251], [-3.068, 6.725, 13.252], [-3.394, 3.515, 13.253], [-5.693, 8.561, 13.252], [-6.025, 5.352, 13.252], [-8.328, 10.396, 13.251], [-8.655, 7.183, 13.251], [1.096, 1.528, 12.234], [-9.092, 12.077, 12.234], [-1.534, 3.362, 12.234], [1.425, 4.738, 12.234], [-4.162, 5.197, 12.234], [-1.205, 6.573, 12.234], [-6.792, 7.031, 12.234], [-3.833, 8.408, 12.234], [-9.421, 8.866, 12.234], [-6.464, 10.242, 12.234], [0.328, 3.211, 10.97], [-0.0, 0.0, 10.97], [-2.302, 5.046, 10.97], [-2.63, 1.835, 10.969], [-4.931, 6.88, 10.97], [-5.259, 3.67, 10.97], [-7.56, 8.715, 10.97], [-7.888, 5.504, 10.97], [-10.19, 10.55, 10.97], [-10.518, 7.339, 10.97], [2.191, 3.058, 9.706], [-11.284, 9.02, 9.706], [-0.438, 4.892, 9.706], [-0.767, 1.682, 9.706], [-3.068, 6.727, 9.706], [-3.396, 3.516, 9.706], [-5.697, 8.562, 9.706], [-6.026, 5.351, 9.706], [-8.326, 10.396, 9.706], [-8.655, 7.186, 9.706], [1.096, 1.529, 8.682], [-9.093, 12.078, 8.682], [-1.534, 3.364, 8.682], [1.424, 4.739, 8.682], [-4.163, 5.198, 8.682], [-1.205, 6.574, 8.682], [-6.792, 7.033, 8.682], [-3.834, 8.409, 8.682], [-9.422, 8.867, 8.682], [-6.464, 10.243, 8.682], [0.329, 3.211, 7.0], [0.0, 0.0, 7.0], [-2.301, 5.045, 7.0], [-2.629, 1.835, 7.0], [-4.93, 6.88, 7.0], [-5.259, 3.669, 7.0], [-7.559, 8.714, 7.0], [-7.888, 5.504, 7.0], [-10.189, 10.549, 7.0], [-10.517, 7.338, 7.0]]}, "structure_after_dft": {"cell_A": [[3.287, 4.587, 0.0], [-13.147, 9.173, 0.0], [0.0, 0.0, 27.521]], "symbols": ["P", "P", "P", "P", "P", "P", "P", "P", "P", "P", "P", "P", "P", "P", "P", "P", "P", "P", "P", "P", "P", "P", "P", "P", "Cl", "Cl", "Cl", "Cl", "Cl", "Cl", "Cl", "Cl", "Cl", "Cl", "Ti", "Ti", "Ti", "Ti", "Ti", "Ti", "Ti", "Ti", "Ti", "Ti", "C", "C", "C", "C", "C", "C", "C", "C", "C", "C", "Ti", "Ti", "Ti", "Ti", "Ti", "Ti", "Ti", "Ti", "Ti", "Ti", "C", "C", "C", "C", "C", "C", "C", "C", "C", "C", "Ti", "Ti", "Ti", "Ti", "Ti", "Ti", "Ti", "Ti", "Ti", "Ti", "Cl", "Cl", "Cl", "Cl", "Cl", "Cl", "Cl", "Cl", "Cl", "Cl"], "positions_A": [[-17.453, 19.064, 20.47], [-15.81, 20.534, 20.465], [-15.817, 21.362, 18.376], [-17.452, 22.845, 18.392], [-14.164, 14.473, 20.462], [-12.523, 15.946, 20.467], [-12.522, 16.77, 18.374], [-14.167, 18.241, 18.364], [-14.169, 19.061, 20.456], [-12.522, 20.529, 20.461], [-12.524, 21.347, 18.37], [-14.164, 22.823, 18.378], [-10.884, 14.47, 20.473], [-9.236, 15.937, 20.486], [-9.234, 16.753, 18.396], [-10.871, 18.235, 18.371], [-7.591, 9.9, 20.482], [-5.945, 11.367, 20.464], [-5.942, 12.189, 18.369], [-7.594, 13.655, 18.363], [-7.589, 14.471, 20.461], [-5.954, 15.951, 20.46], [-5.951, 16.766, 18.364], [-7.601, 18.236, 18.379], [0.327, 3.214, 14.926], [0.006, 0.002, 14.931], [-2.303, 5.045, 14.935], [-2.629, 1.829, 14.931], [-4.924, 6.879, 14.934], [-5.258, 3.669, 14.928], [-7.559, 8.709, 14.926], [-7.89, 5.508, 14.93], [-10.188, 10.55, 14.935], [-10.519, 7.336, 14.934], [2.194, 3.062, 13.249], [-11.282, 9.026, 13.25], [-0.438, 4.899, 13.248], [-0.768, 1.686, 13.248], [-3.068, 6.731, 13.249], [-3.394, 3.521, 13.25], [-5.694, 8.567, 13.249], [-6.025, 5.358, 13.249], [-8.327, 10.402, 13.249], [-8.655, 7.189, 13.248], [1.096, 1.537, 12.244], [-9.092, 12.086, 12.244], [-1.534, 3.371, 12.243], [1.425, 4.747, 12.243], [-4.163, 5.206, 12.244], [-1.205, 6.583, 12.243], [-6.792, 7.041, 12.243], [-3.833, 8.417, 12.244], [-9.422, 8.876, 12.244], [-6.464, 10.251, 12.243], [0.329, 3.214, 10.984], [0.001, 0.004, 10.984], [-2.301, 5.049, 10.983], [-2.629, 1.838, 10.983], [-4.93, 6.884, 10.983], [-5.258, 3.673, 10.984], [-7.559, 8.718, 10.984], [-7.888, 5.508, 10.983], [-10.188, 10.553, 10.983], [-10.518, 7.342, 10.984], [2.191, 3.058, 9.723], [-11.284, 9.02, 9.723], [-0.438, 4.892, 9.723], [-0.767, 1.682, 9.723], [-3.068, 6.727, 9.723], [-3.396, 3.516, 9.723], [-5.697, 8.562, 9.723], [-6.026, 5.351, 9.723], [-8.326, 10.396, 9.723], [-8.655, 7.186, 9.723], [1.096, 1.529, 8.718], [-9.093, 12.078, 8.718], [-1.534, 3.364, 8.718], [1.424, 4.739, 8.718], [-4.163, 5.198, 8.718], [-1.205, 6.574, 8.718], [-6.792, 7.033, 8.718], [-3.834, 8.409, 8.718], [-9.422, 8.867, 8.718], [-6.464, 10.243, 8.718], [0.329, 3.211, 7.035], [0.0, 0.0, 7.035], [-2.301, 5.045, 7.035], [-2.629, 1.835, 7.035], [-4.93, 6.88, 7.035], [-5.259, 3.669, 7.035], [-7.559, 8.714, 7.035], [-7.888, 5.504, 7.035], [-10.189, 10.549, 7.035], [-10.517, 7.338, 7.035]]}}, {"contact_thickness": "1 layer", "contact_strains": [0.023, -0.0343], "area_A2": 120.59, "weight": 0.767, "values": {"electron_barrier_eV": 0.672, "hole_barrier_eV": 0.845, "work_function_of_slab_underside_eV": 4.496, "vacuum_level_change_on_adding_sheet_eV": 0.103, "rigid_work_of_separation_J_per_m2": 0.287, "spacing_between_outer_planes_A": 3.366}, "largest_force_eV_per_A": 0.012, "structure_from_learned_potential": {"cell_A": [[-9.86, -4.587, 0.0], [6.573, -9.173, 0.0], [0.0, 0.0, 27.576]], "symbols": ["P", "P", "P", "P", "P", "P", "P", "P", "P", "P", "P", "P", "P", "P", "P", "P", "P", "P", "P", "P", "P", "P", "P", "P", "P", "P", "P", "P", "P", "P", "P", "P", "Cl", "Cl", "Cl", "Cl", "Cl", "Cl", "Cl", "Cl", "Cl", "Cl", "Cl", "Cl", "Cl", "Cl", "Ti", "Ti", "Ti", "Ti", "Ti", "Ti", "Ti", "Ti", "Ti", "Ti", "Ti", "Ti", "Ti", "Ti", "C", "C", "C", "C", "C", "C", "C", "C", "C", "C", "C", "C", "C", "C", "Ti", "Ti", "Ti", "Ti", "Ti", "Ti", "Ti", "Ti", "Ti", "Ti", "Ti", "Ti", "Ti", "Ti", "C", "C", "C", "C", "C", "C", "C", "C", "C", "C", "C", "C", "C", "C", "Ti", "Ti", "Ti", "Ti", "Ti", "Ti", "Ti", "Ti", "Ti", "Ti", "Ti", "Ti", "Ti", "Ti", "Cl", "Cl", "Cl", "Cl", "Cl", "Cl", "Cl", "Cl", "Cl", "Cl", "Cl", "Cl", "Cl", "Cl"], "positions_A": [[-10.931, -17.099, 20.551], [-9.288, -15.64, 20.548], [-9.292, -14.789, 18.479], [-10.935, -13.327, 18.5], [-7.646, -21.672, 20.568], [-6.002, -20.211, 20.554], [-6.0, -19.4, 18.472], [-7.643, -17.929, 18.466], [-7.645, -17.099, 20.541], [-6.003, -15.64, 20.54], [-6.008, -14.791, 18.471], [-7.65, -13.323, 18.497], [-4.358, -21.67, 20.576], [-2.714, -20.211, 20.562], [-2.71, -19.399, 18.479], [-4.354, -17.933, 18.465], [-4.359, -17.097, 20.539], [-2.718, -15.636, 20.541], [-2.721, -14.799, 18.468], [-4.362, -13.328, 18.487], [-4.359, -12.508, 20.567], [-2.712, -11.051, 20.562], [-2.714, -10.209, 18.491], [-4.357, -8.75, 18.495], [-1.072, -21.674, 20.576], [0.574, -20.217, 20.563], [0.577, -19.393, 18.485], [-1.068, -17.932, 18.476], [-1.072, -17.092, 20.549], [0.568, -15.629, 20.546], [0.57, -14.808, 18.466], [-1.074, -13.336, 18.472], [-0.01, 0.039, 15.057], [-4.94, -2.255, 15.067], [-1.893, -2.583, 15.066], [1.156, -2.911, 15.066], [-6.822, -4.877, 15.054], [-3.774, -5.204, 15.055], [-0.723, -5.534, 15.062], [2.332, -5.862, 15.066], [-5.653, -7.824, 15.066], [-2.598, -8.148, 15.068], [0.458, -8.476, 15.067], [3.512, -8.804, 15.063], [-4.471, -10.776, 15.069], [-1.417, -11.102, 15.069], [-3.058, -11.886, 13.359], [1.87, -9.595, 13.36], [4.922, -9.923, 13.357], [-8.46, -5.665, 13.355], [-0.007, -12.213, 13.358], [-3.53, -3.368, 13.357], [-0.479, -3.697, 13.358], [2.573, -4.025, 13.36], [-5.409, -5.993, 13.354], [-2.356, -6.32, 13.356], [0.697, -6.646, 13.358], [3.75, -6.972, 13.359], [-4.235, -8.94, 13.362], [-1.182, -9.267, 13.362], [-1.648, -12.985, 12.313], [3.281, -10.692, 12.313], [-0.24, -1.848, 12.312], [-7.049, -6.763, 12.312], [-5.17, -4.14, 12.312], [-2.118, -4.469, 12.313], [0.933, -4.797, 12.314], [-5.874, -9.71, 12.315], [-3.997, -7.091, 12.313], [-0.944, -7.418, 12.314], [2.108, -7.744, 12.315], [5.16, -8.071, 12.314], [-2.823, -10.037, 12.315], [0.229, -10.364, 12.314], [-0.004, 0.008, 11.034], [-4.934, -2.286, 11.034], [-1.882, -2.615, 11.034], [1.17, -2.943, 11.034], [-6.812, -4.907, 11.033], [-3.76, -5.235, 11.033], [-0.708, -5.563, 11.034], [2.344, -5.89, 11.034], [-5.638, -7.858, 11.034], [-2.586, -8.185, 11.034], [0.466, -8.511, 11.035], [3.518, -8.838, 11.034], [-4.464, -10.804, 11.034], [-1.412, -11.132, 11.034], [-3.052, -11.903, 9.756], [1.878, -9.61, 9.756], [4.93, -9.938, 9.756], [-8.451, -5.679, 9.756], [0.0, -12.231, 9.756], [-3.521, -3.385, 9.756], [-0.47, -3.713, 9.756], [2.582, -4.04, 9.756], [-5.4, -6.006, 9.756], [-2.348, -6.334, 9.756], [0.704, -6.661, 9.756], [3.756, -6.989, 9.756], [-4.226, -8.955, 9.756], [-1.174, -9.282, 9.756], [-1.643, -12.995, 8.707], [3.287, -10.702, 8.707], [-0.235, -1.856, 8.707], [-7.043, -6.771, 8.707], [-5.165, -4.15, 8.707], [-2.113, -4.477, 8.707], [0.939, -4.805, 8.707], [-5.869, -9.719, 8.707], [-3.991, -7.098, 8.707], [-0.939, -7.426, 8.707], [2.113, -7.753, 8.707], [5.165, -8.081, 8.707], [-2.817, -10.047, 8.707], [0.235, -10.374, 8.707], [0.0, 0.0, 7.0], [-4.93, -2.293, 7.0], [-1.878, -2.621, 7.0], [1.174, -2.948, 7.0], [-6.808, -4.914, 7.0], [-3.756, -5.242, 7.0], [-0.704, -5.569, 7.0], [2.348, -5.897, 7.0], [-5.634, -7.863, 7.0], [-2.582, -8.19, 7.0], [0.47, -8.518, 7.0], [3.521, -8.846, 7.0], [-4.46, -10.811, 7.0], [-1.409, -11.139, 7.0]]}, "structure_after_dft": {"cell_A": [[-9.86, -4.587, 0.0], [6.573, -9.173, 0.0], [0.0, 0.0, 27.576]], "symbols": ["P", "P", "P", "P", "P", "P", "P", "P", "P", "P", "P", "P", "P", "P", "P", "P", "P", "P", "P", "P", "P", "P", "P", "P", "P", "P", "P", "P", "P", "P", "P", "P", "Cl", "Cl", "Cl", "Cl", "Cl", "Cl", "Cl", "Cl", "Cl", "Cl", "Cl", "Cl", "Cl", "Cl", "Ti", "Ti", "Ti", "Ti", "Ti", "Ti", "Ti", "Ti", "Ti", "Ti", "Ti", "Ti", "Ti", "Ti", "C", "C", "C", "C", "C", "C", "C", "C", "C", "C", "C", "C", "C", "C", "Ti", "Ti", "Ti", "Ti", "Ti", "Ti", "Ti", "Ti", "Ti", "Ti", "Ti", "Ti", "Ti", "Ti", "C", "C", "C", "C", "C", "C", "C", "C", "C", "C", "C", "C", "C", "C", "Ti", "Ti", "Ti", "Ti", "Ti", "Ti", "Ti", "Ti", "Ti", "Ti", "Ti", "Ti", "Ti", "Ti", "Cl", "Cl", "Cl", "Cl", "Cl", "Cl", "Cl", "Cl", "Cl", "Cl", "Cl", "Cl", "Cl", "Cl"], "positions_A": [[-10.92, -17.099, 20.512], [-9.277, -15.627, 20.512], [-9.282, -14.797, 18.422], [-10.925, -13.324, 18.428], [-7.635, -21.675, 20.514], [-5.991, -20.203, 20.514], [-5.987, -19.394, 18.417], [-7.631, -17.915, 18.411], [-7.633, -17.097, 20.504], [-5.991, -15.624, 20.505], [-5.996, -14.796, 18.416], [-7.64, -13.32, 18.428], [-4.349, -21.676, 20.521], [-2.704, -20.206, 20.52], [-2.699, -19.396, 18.424], [-4.342, -17.919, 18.411], [-4.346, -17.093, 20.502], [-2.705, -15.62, 20.504], [-2.708, -14.798, 18.412], [-4.353, -13.32, 18.422], [-4.348, -12.511, 20.519], [-2.704, -11.04, 20.519], [-2.704, -10.215, 18.427], [-4.347, -8.743, 18.424], [-1.062, -21.68, 20.523], [0.583, -20.21, 20.522], [0.586, -19.393, 18.428], [-1.057, -17.919, 18.417], [-1.061, -17.089, 20.506], [0.582, -15.617, 20.508], [0.583, -14.803, 18.414], [-1.062, -13.323, 18.417], [-0.006, 0.02, 15.046], [-4.936, -2.276, 15.055], [-1.887, -2.603, 15.054], [1.162, -2.93, 15.055], [-6.817, -4.896, 15.044], [-3.769, -5.225, 15.046], [-0.718, -5.553, 15.051], [2.337, -5.88, 15.056], [-5.647, -7.843, 15.056], [-2.593, -8.17, 15.058], [0.463, -8.497, 15.057], [3.517, -8.825, 15.052], [-4.468, -10.794, 15.058], [-1.414, -11.121, 15.056], [-3.054, -11.902, 13.349], [1.875, -9.612, 13.35], [4.926, -9.94, 13.347], [-8.456, -5.682, 13.345], [-0.002, -12.23, 13.348], [-3.525, -3.384, 13.348], [-0.474, -3.713, 13.349], [2.578, -4.041, 13.35], [-5.404, -6.009, 13.345], [-2.352, -6.336, 13.347], [0.701, -6.662, 13.349], [3.754, -6.988, 13.35], [-4.23, -8.956, 13.352], [-1.177, -9.284, 13.352], [-1.643, -13.006, 12.32], [3.286, -10.713, 12.32], [-0.236, -1.869, 12.319], [-7.044, -6.784, 12.319], [-5.165, -4.162, 12.32], [-2.113, -4.49, 12.32], [0.938, -4.817, 12.322], [-5.869, -9.731, 12.322], [-3.991, -7.112, 12.32], [-0.939, -7.438, 12.321], [2.113, -7.765, 12.322], [5.165, -8.092, 12.321], [-2.817, -10.058, 12.322], [0.235, -10.385, 12.321], [-0.001, -0.004, 11.049], [-4.93, -2.298, 11.049], [-1.879, -2.626, 11.049], [1.173, -2.954, 11.049], [-6.808, -4.918, 11.049], [-3.756, -5.246, 11.049], [-0.704, -5.574, 11.05], [2.348, -5.902, 11.05], [-5.635, -7.869, 11.05], [-2.583, -8.196, 11.05], [0.469, -8.523, 11.05], [3.521, -8.85, 11.05], [-4.461, -10.815, 11.05], [-1.409, -11.143, 11.05], [-3.052, -11.903, 9.778], [1.878, -9.61, 9.778], [4.93, -9.938, 9.778], [-8.451, -5.679, 9.778], [0.0, -12.231, 9.778], [-3.521, -3.385, 9.778], [-0.47, -3.713, 9.778], [2.582, -4.04, 9.778], [-5.4, -6.006, 9.778], [-2.348, -6.334, 9.778], [0.704, -6.661, 9.778], [3.756, -6.989, 9.778], [-4.226, -8.955, 9.778], [-1.174, -9.282, 9.778], [-1.643, -12.995, 8.75], [3.287, -10.702, 8.75], [-0.235, -1.856, 8.75], [-7.043, -6.771, 8.75], [-5.165, -4.15, 8.75], [-2.113, -4.477, 8.75], [0.939, -4.805, 8.75], [-5.869, -9.719, 8.75], [-3.991, -7.098, 8.75], [-0.939, -7.426, 8.75], [2.113, -7.753, 8.75], [5.165, -8.081, 8.75], [-2.817, -10.047, 8.75], [0.235, -10.374, 8.75], [0.0, 0.0, 7.044], [-4.93, -2.293, 7.044], [-1.878, -2.621, 7.044], [1.174, -2.948, 7.044], [-6.808, -4.914, 7.044], [-3.756, -5.242, 7.044], [-0.704, -5.569, 7.044], [2.348, -5.897, 7.044], [-5.634, -7.863, 7.044], [-2.582, -8.19, 7.044], [0.47, -8.518, 7.044], [3.521, -8.846, 7.044], [-4.46, -10.811, 7.044], [-1.409, -11.139, 7.044]]}}], "run_times": ["starting structure from the learned potential PET-MAD, 2 runs (94 to 130 atoms): 28 to 69 s each on 16 vCPUs (AMD EPYC).", "r²SCAN+rVV10 relaxation in our DFT code (94 atoms): 660 s on 16 vCPUs (AMD EPYC).", "r²SCAN+rVV10 single point in our DFT code, 2 runs (94 to 130 atoms): 72 to 139 s each on 60 vCPUs (AMD EPYC).", "r²SCAN+rVV10 single points on the whole and its two parts in our DFT code (94 atoms): 131 s on 16 vCPUs (AMD EPYC).", "r²SCAN+rVV10 relaxation in our DFT code (130 atoms): 180 s on 60 vCPUs (AMD EPYC).", "r²SCAN+rVV10 single points on the whole and its two parts in our DFT code (130 atoms): 84 s on 60 vCPUs (AMD EPYC)."]}